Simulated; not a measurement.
{"formula": "PbGe2I6", "space_group": "R-3m", "property": "effective masses", "method": {"name": "r²SCAN+rVV10 without spin–orbit coupling or phonons, as the bare bands' conductivity masses, averaged over each edge's carriers at 300 K", "program": "The DFT code and BoltzTraP2 26.3.1", "known_error": "Without spin–orbit coupling, masses in compounds of Tl, Pb, Bi, Po or At can be far off, and in our tests on two lead chalcogenides were about four times the measured ones or more."}, "notes": ["A carrier's mass is the harmonic mean over directions.", "The distance to the next band is the least at one k-point, among the states within 0.1 eV of the edge.", "Spin–orbit coupling on its heavy atoms can change the masses markedly.", "Coordinates of k are in the reciprocal axes of the conventional cell.", "The remaining notes are on the crystal's structure and ground state.", "Without spin–orbit coupling, the gap in r²SCAN+rVV10 of a halide of Tl or Pb is typically about 10% too narrow.", "With spin–orbit coupling a gap in r²SCAN+rVV10 is usually too narrow, so it needn't be nearer the real one than the gap without."], "values": {"electron_mass_mₑ": 0.39, "electron_masses_by_direction_mₑ": {"in the ab plane": 0.26, "along c": 28}, "electron_density_of_states_mass_mₑ": 0.56, "effective_density_of_conduction_states_at_300_K_per_cm3": 1e+19, "conduction_bottom_at": "zone-boundary point k = (0, 0, 1.5)", "distance_to_the_next_conduction_band_eV": 0.09, "hole_mass_mₑ": 2.1, "hole_masses_by_direction_mₑ": {"in the ab plane": 2.1, "along c": 2.0}, "hole_density_of_states_mass_mₑ": 3.1, "effective_density_of_valence_states_at_300_K_per_cm3": 1.3e+20, "valence_top_at": "zone-boundary point k = (0, 0, 1.5)", "distance_to_the_next_valence_band_eV": 0.01}, "structure": {"cell": {"a": 4.314, "c": 62.981}, "sites": [["Pb", "3a", 0, 0, 0], ["Ge", "6c", 0, 0, 0.4461], ["I", "6c", 0, 0, 0.0857], ["I", "6c", 0, 0, 0.1934], ["I", "6c", 0, 0, 0.3013]], "relaxed_in": "r²SCAN+rVV10", "starting_structure": "a calculated one, made by putting other elements into a structure from the Materials Project or the Crystallography Open Database and relaxing it with the learned potential PET-OMat"}, "ground_state": {"method": "r²SCAN+rVV10", "program": "dft", "energy_above_hull_meV_per_atom": 12, "magnetic_order": "none"}, "run_times": {"this_property": ["r²SCAN+rVV10 single point with band energies, 2 runs (9 atoms, 49 k-points): 7 s (bands at 1 k-point) and 13 s (bands at 24 k-points) on 4 vCPUs (Intel Xeon).", "r²SCAN+rVV10 single point with band energies, 5 runs (9 atoms, 49 k-points): from 10 s (bands at 320 k-points) to 25 s (bands at 251 k-points) on 16 vCPUs, summing to 87 s.", "BoltzTraP2, band interpolation and Boltzmann transport (9 atoms, 5 bands, 515 irreducible k-points): 16 s on 4 vCPUs (AMD EPYC).", "Together these used 26 vCPU-minutes."]}}